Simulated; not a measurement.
{"formula": "Ti4PtBi2", "space_group": "I4/mcm", "property": "magnetic ground state among collinear orders", "method": {"name": "r²SCAN", "program": "dft", "known_error": "On metals with no moment on V to Ni or in an f shell in our tests, it told rightly whether a magnet has a net moment or is an antiferromagnet in 4 of 7, gave moments to 7 of 18 that have no magnetic order, and made weak magnets' moments several times too large. Its competing phases and elements may have used any of our builds. Put on one zero, their energies agreed within 0.13 meV per atom in nine of ten, but about one magnetic run in fifty ended in another state."}, "notes": ["The moments are spins alone, and a site's is that within a sphere whose radius is about 0.4 of its atom's shortest bond.", "The values with spin–orbit coupling rest on a further run, with no atom moved and the spins started along c. All the others leave it out.", "The polarisation is averaged over about 0.1 eV.", "r²SCAN can give a metal moments that are too large, or that the real one lacks, and can choose the wrong order."], "caution": "Some of these results are doubtful; see the notes after them.", "structure": {"cell": {"a": 10.576, "c": 5.167}, "sites": [["Ti", "16k", 0.0856, 0.2063, 0], ["Pt", "4a", 0, 0, 0.25], ["Bi", "8h", 0.1413, 0.6413, 0]], "relaxed_in": "r²SCAN", "starting_structure": "a calculated one, made by putting other elements into a structure from the Materials Project or the Crystallography Open Database and relaxing it with the learned potential PET-OMat"}, "values": {"magnetic_order": "ferromagnetic", "kind_of_order_is_decided_in_this_method": false, "net_moment_μB_per_formula_unit": 4.0, "magnetisation_T": 0.32, "site_moments_μB": {"Ti": 0.78, "Pt": 0.05, "Bi": -0.08}, "spin_polarisation_at_fermi_level_percent": 98, "whole_band_gap_of_the_insulating_spin_eV": 0.28, "with_spin_orbit": {"sizes_of_spin_moments_μB": {"Ti": 0.79}, "net_spin_moment_μB_per_formula_unit": 4.05}, "without_it_on_the_same_k_points": {"sizes_of_spin_moments_μB": {"Ti": 0.78}, "net_spin_moment_μB_per_formula_unit": 4.0}, "list_of_orders": [{"order": "parallel spins", "energy_meV_per_magnetic_atom": 0}, {"order": "spins opposed in none of the Ti–Ti pairs at 3.11 Å, 1/4 at 3.15 Å and half at 3.34 Å", "energy_meV_per_magnetic_atom": 4.8}, {"order": "spins opposed in none of the Ti–Ti pairs at 3.11 Å, half at 3.15 Å and all at 3.34 Å (0.6 μB on Ti)", "energy_meV_per_magnetic_atom": 9.4}, {"order": "spins opposed in none of the Ti–Ti pairs at 3.11 Å, half at 3.15 Å and none at 3.34 Å", "energy_meV_per_magnetic_atom": 15.4}, {"order": "spins opposed in all of the Ti–Ti pairs at 3.11 Å, half at 3.15 Å and all at 3.34 Å (0.5 μB on Ti)", "energy_meV_per_magnetic_atom": 28}]}, "ground_state": {"method": "r²SCAN", "program": "dft", "energy_above_hull_meV_per_atom": 7}, "notes_on_the_results": {"notes": ["By their coarse meshes of k-points, the list's energies can be several meV off.", "The magnetic order is undecided, since the lowest states are too close to rank with confidence. One of them has opposed spins and no net moment, and the values are for another.", "This is the lowest state found from 12 collinear starts. The list's distances and energies, per Ti, are from rougher runs with fewer k-points, on the structure relaxed from parallel spins. With the two compared states relaxed and with the full k-points, the best other state lies 1.8 meV per Ti higher. The list leaves out further states, from +19.5 up.", "It is a half-metal, with its gap in the minority spin."]}}